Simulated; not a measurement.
{"formula": "VIrGe", "space_group": "F-43m", "property": "surface energy and band edges", "of": {"face": "(1 0 0)", "terminations": ["Ir, with VGe at 1.45 Å beneath it as cut", "VGe, with Ir at 1.45 Å beneath it as cut"]}, "method": {"name": "r²SCAN on a slab, with HSE06 for the band edges that are marked so", "program": "dft", "known_error": "In our tests on ten faces, ionisation energies were on average 0.4 eV off in HSE06 and 0.8 in r²SCAN, and up to 1.1 and 1.7 too low (MgO), and seven faces' affinities 0.3 and 0.4 eV off on average, and up to 0.9 and 1.2; the surface energy is untested."}, "notes": ["The band edges given are the crystal's own.", "The surface stress is rough: in our test on one face of a metal, it went from 0.8 to 1.9 N/m with the mesh and the thickness.", "The cut breaks 11.9 Ir–Ge (2.51 Å), 11.9 V–Ge (2.90 Å) and 11.9 V–Ir (2.51 Å) bonds per nm², for the two new faces together.", "The slab's two sides differ, so its energy and stress are their means, and any pair of numbers is in the order of the terminations.", "The slab is bare and stoichiometric. A learned potential (PET-OMat) chose its cut and starting positions, from which r²SCAN relaxed it, with its middle held. A reconstruction may have been missed.", "The values leave out spin–orbit coupling.", "The remaining notes are on the crystal's structure and ground state.", "In an intermetallic compound, boride, carbide or silicide of a transition metal, the gap in r²SCAN can be too wide as well as too narrow."], "caution": "Some of these results are doubtful; see the notes after them.", "values": {"mean_surface_energy_J_per_m2": 2.75, "ionisation_energy_eV": [4.95, 4.48], "electron_affinity_eV": [4.4, 3.93], "ionisation_energy_hse06_eV": [5.32, 4.86], "electron_affinity_hse06_eV": [4.07, 3.6], "work_function_eV": [4.44, 3.97], "mean_tensile_surface_stress_averaged_over_directions_N_per_m": 3.1, "outer_atoms_move_out_from_slab_middle_A": [{"Ir": -0.16}, {"V": -0.07, "Ge": 0.07}]}, "structure": {"cell": {"a": 5.797}, "sites": [["V", "4a", 0, 0, 0], ["Ir", "4c", 0.25, 0.25, 0.25], ["Ge", "4b", 0.5, 0.5, 0.5]], "relaxed_in": "r²SCAN", "starting_structure": "a calculated one from the Alexandria database", "slab": {"atoms": 21, "thickness_A": 20.3, "surface_cell": {"a": 4.1, "b": 4.1, "gamma": 90.0}}}, "ground_state": {"method": "r²SCAN", "program": "dft", "energy_above_hull_meV_per_atom": 0, "magnetic_order": "none"}, "notes_on_the_results": {"notes": ["The slab has no gap, because its faces have states of their own or charge passes between them. Moments or a larger reconstruction could open a gap and lower the energy.", "The band edges in HSE06 rest on its gap for the crystal, of 1.26 eV. In our tests on eight semiconductors of Ru or Ir, HSE06's gaps were 0.3 eV wider than measured on average, and r²SCAN's were the nearer in six.", "HSE06 was run on a mesh that is coarse for a slab with no gap, so its band edges are less sure.", "Another cut of this face gives 2.72 J/m²."]}, "run_times": {"this_property": ["The learned potential PET-OMat, first guess at the structure, which DFT may not use (3 atoms): 7 s on 4 vCPUs (AMD EPYC).", "The learned potential PET-OMat, screening and relaxations of candidate slabs, 4 runs (at most 128 atoms): from 27 s (1 face) to 2.4 min (7 faces) on 16 vCPUs, summing to 4.3 min.", "r²SCAN single point, 15 runs: from 8 s (3 atoms, 539 k-points) to 73 s (3 atoms, 4,480 k-points) on 4 vCPUs, summing to 8.7 min.", "r²SCAN single point, 18 runs: from 18 s (15 atoms, 196 k-points, cell with vacuum) to 5.0 min (72 atoms, 56 k-points, cell with vacuum) on 16 vCPUs, summing to 26 min.", "r²SCAN relaxation in a fixed cell, 15 runs (cell with vacuum): from 13 s (15 atoms, 36 k-points, 5 steps) to 11 min (72 atoms, 30 k-points, 6 steps) on 16 vCPUs, summing to 25 min.", "HSE06 single point with band energies (3 atoms, 7×7×7 k-mesh, bands at 8 k-points): 11 s on 16 vCPUs (AMD EPYC).", "r²SCAN single point with band energies (3 atoms, 7×7×7 k-mesh, bands at 1 k-point): 4 s on 4 vCPUs (AMD EPYC).", "HSE06 single point, 5 runs (cell with vacuum): from 67 s (15 atoms, 25 k-points) to 9.5 min (54 atoms, 9 k-points) on 16 vCPUs, summing to 18 min.", "Together these used 20 vCPU-hours.", "These runs were for 6 cuts of its faces together."]}}